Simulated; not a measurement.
{"material": "amorphous Ge₃₉Te₃₃Se₂₈", "family": "selector and phase-change alloys", "design": {"base": "Ge", "second": "Te", "second_percent": 33, "third": "Se", "third_percent": 28, "fourth": null, "fourth_percent": 0}, "nominal_atomic_percent": {"Ge": 39.0, "Se": 28.0, "Te": 33.0}, "method": "One cell of this glass, which learned potentials quenched from the melt and DFT then relaxed. One cell's values scatter about the glass's. The melts were cooled under a load, which was chosen to bring six trial glasses near their measured densities. So fast a quench leaves more disorder than a real glass has, and the composition may really crystallise or unmix. VASP then calculated the cells in r²SCAN+rVV10 at one k-point, without spin. A learned potential proposes how the ions follow a strain or a field, and directions in which it slides are pinned. That can leave one cell's modulus a fifth too high. The moduli are Voigt's averages, an upper bound. Neighbours are counted within 0.4 Å of the sum of their covalent radii but not across four-membered rings, and their means are over the atoms. The mean bond length averages each kind of bond's median. The formation energy is from the elements' crystals and molecules, with no correction. The electrons' responses are plain r²SCAN's. The spectrum is of independent electrons on a finer mesh, with the empty bands raised by HSE06's shift. Tauc's line is fitted where α is 100,000 to 400,000 per cm. The index is at 1550 nm, from that spectrum alone. The index leaves out the defects' absorption, below the Tauc gap or under 0.25 eV in r²SCAN. A nearly gapless cell's index can be a fifth from the others'.", "check_against_measurements": {"summary": "Against measurements on chalcogenide films and glasses, this method's mean error, and its root-mean-square error in a change, were: density 3% low and 4% (32 cases, and 1 with no value); Young's modulus 14% low and 20% (32 cases); index 7% high and 11% (18 cases); dielectric constant κ 4% high and 24% (8 cases, and 2 with no value); Tauc gap 22% low and 29% (27 cases). Over amorphous materials of all sorts, they were 1% high and 2% for 50 bond lengths, and 1% high and 13% for 53 coordination numbers. Between like materials the Tauc gap did no better than predicting no change. There were too few cases to judge dielectric constant κ. No formation energy or thermal conductivity was compared.", "properties": {"density": {"bar": "met", "least_change_taken_as_resolved": "10%"}, "Young's modulus": {"bar": "missed, with an error in a change of 20%, against a bar of 13% and 44% for predicting no change", "least_change_taken_as_resolved": "22%"}, "refractive index": {"bar": "missed, with an error in a change of 11%, against a bar of 3.5% and 22% for predicting no change", "least_change_taken_as_resolved": "13%"}, "mean bond length": {"bar": "missed, with an error in a change of 2.7% among films, against a bar of 2% and 22% for predicting no change", "least_change_taken_as_resolved": "4%"}, "mean coordination number": {"bar": "missed, with an error in a change of 13% (15% among films), against a bar of 10% and 69% for predicting no change", "least_change_taken_as_resolved": "17%"}}, "failed": {"Tauc gap, between like materials": "an error in a change of 29%, against a bar of 9% and 24% for predicting no change"}}, "atoms_in_the_cell": {"Ge": 39, "Se": 28, "Te": 33}, "density_g_per_cm3": 4.989, "youngs_modulus_gpa": 20.185, "mean_coordination": 2.78, "mean_bond_length_angstrom": 2.567, "formation_energy_ev_per_atom": -0.059, "static_dielectric_constant": 20.657, "refractive_index": 3.715, "tauc_gap_ev": 0.894, "bulk_modulus_gpa": 15.889, "shear_modulus_gpa": 7.834, "electronic_dielectric_constant": 11.537, "hse06_gap_between_levels_at_gamma_ev": 0.829, "failures": [], "structure_from_the_learned_potential": {"cubic_cell_side_angstrom": 14.439, "positions_angstrom": {"Ge": [[8.574, 8.195, 7.627], [14.294, 12.796, 12.338], [3.208, 11.189, 8.982], [1.566, 3.546, 10.946], [6.314, 4.306, 6.852], [12.475, 9.504, 9.201], [3.008, 6.806, 10.983], [3.783, 12.388, 12.766], [9.202, 1.028, 14.019], [14.107, 11.325, 6.873], [9.142, 2.325, 7.039], [0.079, 6.234, 8.35], [14.265, 6.221, 4.359], [5.344, 3.477, 2.161], [5.016, 0.804, 8.294], [3.192, 6.943, 1.142], [8.218, 4.527, 9.999], [5.164, 7.693, 8.318], [1.808, 3.18, 2.841], [14.429, 2.49, 6.768], [8.555, 0.871, 10.625], [2.855, 3.526, 13.726], [11.613, 8.696, 5.446], [9.594, 4.295, 13.555], [11.338, 3.858, 2.313], [9.968, 10.627, 0.274], [6.632, 12.424, 0.321], [13.792, 10.366, 14.257], [9.398, 7.066, 1.542], [2.29, 0.214, 5.402], [12.379, 5.473, 11.118], [5.752, 0.654, 5.815], [8.825, 14.128, 7.165], [2.989, 10.848, 0.19], [0.439, 9.941, 3.393], [2.33, 0.251, 10.082], [1.808, 12.217, 5.772], [6.618, 5.723, 2.341], [6.207, 9.107, 0.898]], "Se": [[9.314, 9.297, 5.603], [5.089, 11.358, 1.744], [11.947, 6.761, 4.086], [12.3, 7.771, 7.465], [7.225, 14.024, 9.087], [4.234, 0.177, 4.025], [5.541, 13.937, 13.334], [4.545, 5.029, 0.03], [0.888, 4.661, 12.966], [6.522, 9.456, 7.531], [0.906, 10.513, 12.492], [8.686, 6.058, 3.573], [0.731, 4.876, 6.085], [4.797, 11.835, 10.596], [13.725, 12.607, 0.492], [5.824, 3.088, 8.817], [12.709, 4.628, 8.839], [2.293, 5.015, 9.241], [3.697, 2.714, 11.665], [1.984, 11.722, 3.389], [3.621, 4.336, 3.742], [9.479, 9.349, 2.228], [3.972, 11.677, 6.771], [2.5, 1.853, 7.074], [0.117, 8.747, 1.383], [7.33, 13.318, 5.501], [7.505, 6.562, 0.17], [2.037, 14.051, 12.565]], "Te": [[13.746, 7.764, 10.918], [7.807, 10.636, 13.233], [0.088, 4.986, 2.081], [11.592, 13.319, 9.62], [9.821, 6.529, 11.194], [8.145, 13.496, 2.111], [11.465, 14.276, 4.951], [2.46, 1.603, 0.916], [10.271, 2.561, 9.579], [7.367, 2.376, 12.361], [9.766, 9.114, 9.882], [0.326, 1.417, 4.083], [5.049, 7.739, 3.027], [8.843, 3.042, 1.41], [0.929, 12.369, 9.338], [13.37, 13.919, 6.949], [12.656, 1.884, 0.969], [11.62, 9.561, 13.057], [6.973, 2.819, 4.802], [11.47, 5.962, 0.411], [1.402, 8.183, 4.987], [2.691, 8.575, 8.781], [10.154, 11.825, 7.784], [4.099, 8.644, 13.574], [11.247, 2.545, 5.414], [5.792, 6.709, 10.588], [10.763, 12.98, 1.164], [0.018, 1.656, 10.145], [11.482, 2.308, 12.955], [9.8, 13.326, 11.759], [4.513, 6.073, 6.397], [12.602, 10.888, 4.341], [8.7, 5.383, 7.336]]}}, "structure_relaxed_by_dft": {"cubic_cell_side_angstrom": 14.55, "positions_angstrom": {"Ge": [[8.704, 8.318, 7.714], [14.348, 12.825, 12.526], [3.199, 11.298, 9.128], [1.613, 3.503, 10.902], [6.44, 4.476, 6.802], [12.53, 9.501, 9.326], [3.069, 6.824, 11.043], [3.766, 12.534, 12.906], [9.296, 1.084, 14.081], [14.247, 11.365, 6.958], [9.277, 2.283, 7.143], [0.131, 6.328, 8.388], [14.352, 6.231, 4.446], [5.457, 3.448, 2.325], [5.036, 0.965, 8.233], [3.129, 7.012, 0.477], [8.271, 4.496, 10.156], [5.248, 7.767, 8.37], [1.879, 3.22, 2.841], [14.517, 2.35, 6.772], [8.596, 0.954, 10.754], [2.945, 3.508, 13.699], [11.756, 8.71, 5.542], [9.762, 4.467, 13.683], [11.335, 3.852, 2.445], [10.077, 10.715, 0.305], [6.669, 12.544, 0.293], [13.946, 10.388, 14.439], [9.36, 7.169, 1.595], [2.325, 0.186, 5.394], [12.53, 5.468, 11.28], [5.84, 0.772, 5.794], [8.843, 14.272, 7.312], [3.034, 10.857, 0.149], [0.464, 9.987, 3.503], [2.262, 0.146, 10.129], [1.819, 12.319, 5.847], [6.464, 5.839, 2.268], [6.243, 9.251, 0.991]], "Se": [[9.451, 9.339, 5.674], [5.086, 11.509, 1.726], [12.022, 6.775, 4.167], [12.313, 7.727, 7.587], [7.231, 14.276, 9.178], [4.32, 0.114, 4.067], [5.567, 14.077, 13.408], [4.622, 5.038, 14.321], [0.924, 4.572, 12.937], [6.642, 9.55, 7.643], [0.925, 10.555, 12.632], [8.5, 6.241, 3.6], [0.632, 4.85, 6.181], [4.772, 12.075, 10.697], [13.841, 12.618, 0.582], [5.796, 3.243, 8.726], [12.88, 4.732, 8.98], [2.363, 5.054, 9.273], [3.713, 2.571, 11.643], [2.062, 11.725, 3.503], [3.704, 4.151, 3.951], [9.549, 9.445, 2.265], [3.976, 11.831, 6.935], [2.49, 1.75, 7.141], [0.2, 8.789, 1.477], [7.401, 13.521, 5.578], [7.509, 6.669, 0.148], [1.959, 14.158, 12.641]], "Te": [[13.837, 7.803, 11.063], [7.881, 10.716, 13.381], [0.194, 5.095, 2.134], [11.604, 13.432, 9.801], [9.937, 6.448, 11.372], [8.197, 13.516, 2.137], [11.739, 14.248, 4.88], [2.511, 1.655, 0.877], [10.358, 2.565, 9.642], [7.431, 2.495, 12.468], [9.851, 9.124, 10.01], [0.391, 1.4, 4.025], [4.593, 7.694, 2.711], [8.899, 3.11, 1.385], [0.849, 12.335, 9.483], [13.464, 13.951, 7.075], [12.747, 2.011, 1.023], [11.771, 9.577, 13.243], [7.09, 2.946, 4.741], [11.517, 6.039, 0.594], [1.34, 8.208, 5.133], [2.786, 8.668, 8.852], [10.166, 12.015, 7.912], [4.452, 8.915, 13.423], [11.373, 2.372, 5.447], [5.868, 6.719, 10.617], [10.802, 13.113, 1.177], [14.543, 1.673, 10.08], [11.559, 2.416, 13.104], [9.811, 13.507, 11.925], [4.635, 6.27, 6.33], [12.714, 10.914, 4.397], [8.823, 5.552, 7.474]]}}, "run_times": ["melt and quench on a learned NEP in LAMMPS, and an anneal on PET-MAD-S 1.6, 6 runs (100 atoms): 1,292 to 1,329 s each on 4 vCPUs (AMD EPYC).", "r²SCAN+rVV10 relaxation in VASP, 6 runs (100 atoms): 443 to 933 s each on 16 vCPUs (AMD EPYC, Intel Xeon).", "r²SCAN response to a field in VASP, 4 runs (100 atoms): 1,402 to 2,676 s each on 16 vCPUs (AMD EPYC, Intel Xeon).", "r²SCAN+rVV10 force constants in VASP, 4 runs (100 atoms): 388 to 772 s each on 16 vCPUs (AMD EPYC, Intel Xeon).", "r²SCAN+rVV10 elastic constants in VASP, 6 runs (100 atoms): 545 to 887 s each on 16 vCPUs (AMD EPYC, Intel Xeon).", "HSE06 levels in VASP, 4 runs (100 atoms): 149 to 230 s each on 16 vCPUs (AMD EPYC, Intel Xeon).", "r²SCAN optical spectrum in VASP, 4 runs (100 atoms): 334 to 633 s each on 16 vCPUs (AMD EPYC, Intel Xeon)."]}